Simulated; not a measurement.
{"material": "amorphous Al₆₅Hf₁₉La₁₆ oxide", "nominal_atomic_percent": {"Al": 25.05, "Hf": 7.32, "La": 6.17, "O": 61.46}, "how_its_cells_were_made": "The learned potential PET-MAD-S 1.6 cooled 6 melts of about 97 atoms (starting temperature 3200 to 4100 K) at 71 to 91 K/ps, with its pressure corrected to DFT's, to 45% of their starting temperature, and then to 300 K in a few ps. VASP, in r²SCAN+rVV10 without spin, then relaxed each glass's atoms and volume at 0 K. Springs kept the hot anions from pairing. So fast a quench leaves more disorder than a real glass has, and the composition may really crystallise or unmix.", "cell": "Number 5 of 6. One cell's values scatter about the glass's.", "atoms_in_the_cell": {"Al": 26, "Hf": 7, "La": 6, "O": 62}, "structure": {"method": "A learned potential's quench, last relaxed in r²SCAN+rVV10 by our DFT code.", "cubic_cell_side_angstrom": 10.773, "positions_angstrom": {"Al": [[1.36, 10.43, 9.24], [2.2, 1.95, 2.91], [3.59, 2.11, 0.53], [4.61, 7.32, 6.69], [1.09, 10.37, 4.27], [2.14, 7.11, 0.42], [5.44, 4.9, 7.94], [3.19, 9.83, 1.8], [0.59, 2.53, 8.32], [3.0, 4.17, 5.01], [7.88, 6.52, 8.84], [10.35, 2.42, 5.05], [5.13, 2.73, 3.47], [7.26, 0.59, 8.09], [9.7, 6.79, 0.48], [4.41, 10.72, 9.83], [0.3, 9.46, 1.21], [5.94, 4.18, 1.14], [3.38, 7.96, 8.91], [4.16, 5.46, 10.69], [9.66, 0.58, 3.09], [7.42, 3.01, 7.47], [0.16, 1.79, 0.57], [5.92, 7.72, 0.47], [6.39, 9.09, 8.91], [0.84, 0.33, 6.78]], "Hf": [[3.83, 9.79, 4.63], [7.2, 0.45, 4.76], [9.31, 5.65, 5.98], [9.35, 8.98, 6.71], [1.98, 5.43, 7.99], [1.42, 6.95, 5.04], [1.14, 4.84, 2.08]], "La": [[3.99, 1.76, 7.1], [7.14, 0.68, 1.16], [8.45, 4.09, 2.99], [5.38, 6.62, 3.62], [8.94, 3.86, 10.08], [8.74, 7.99, 3.2]], "O": [[1.7, 1.12, 8.25], [0.57, 6.34, 0.8], [4.06, 7.46, 10.63], [0.72, 10.75, 0.08], [7.92, 9.45, 5.43], [3.89, 0.24, 0.76], [6.6, 7.91, 2.11], [3.92, 2.21, 2.36], [0.05, 2.01, 6.68], [8.69, 4.16, 7.19], [1.92, 7.03, 9.43], [1.95, 8.79, 4.57], [10.12, 7.64, 5.35], [5.44, 5.85, 6.48], [7.47, 1.43, 6.54], [6.48, 1.65, 3.22], [10.39, 2.06, 9.69], [8.52, 7.14, 7.31], [0.26, 9.81, 7.96], [10.0, 4.09, 4.77], [2.86, 5.6, 1.17], [9.5, 1.18, 1.44], [7.98, 5.98, 4.47], [5.72, 5.87, 0.72], [4.31, 3.01, 4.95], [7.32, 3.15, 0.92], [5.84, 4.28, 2.92], [0.59, 5.84, 6.57], [9.33, 6.13, 9.7], [7.96, 9.77, 8.23], [5.8, 9.64, 10.56], [0.58, 6.16, 3.45], [2.9, 7.28, 7.12], [5.21, 0.31, 5.23], [9.69, 8.49, 0.88], [8.91, 1.67, 4.32], [2.64, 3.93, 6.73], [5.61, 0.01, 8.37], [2.49, 0.11, 3.1], [10.45, 3.63, 1.38], [7.67, 2.03, 8.98], [4.27, 8.98, 2.86], [7.04, 7.68, 9.82], [3.13, 5.89, 4.61], [10.55, 10.35, 5.53], [6.89, 5.08, 8.92], [10.73, 9.89, 2.9], [8.76, 5.95, 1.7], [4.87, 8.26, 5.28], [5.7, 3.27, 7.4], [4.48, 3.69, 0.32], [2.32, 0.24, 5.73], [1.82, 2.24, 1.12], [1.99, 3.61, 3.62], [1.93, 8.7, 1.22], [3.94, 1.65, 9.58], [0.84, 4.14, 8.89], [2.99, 9.69, 9.21], [5.04, 8.18, 8.16], [8.09, 10.4, 2.99], [3.97, 5.28, 8.91], [0.55, 1.46, 3.79]]}}, "density": {"method": "The volume that VASP's r²SCAN+rVV10 gave after the learned potential's quench.", "known_error": "It was 4% from the measured density (root mean square) in 45 oxide glasses and dense films.", "g_per_cm3": 5.02}, "thermal_conductivity": {"method": "Calculated by the harmonic theory of Allen and Feldman, in r²SCAN+rVV10 without spin, by our plane-wave PAW DFT code. That relaxed the cell's atoms again at its volume, to 0.003 eV/Å, and found its force constants by perturbation theory, at 500 eV and Γ. They were interpolated to 4×4×4 wavevectors, with the long-ranged forces of the Born charges. A mode's diffusivity sums its couplings to the others by the heat flux, and we gave that sum's delta function a Gaussian's standard deviation of 1.3 meV, which is four spacings of the lower half of the modes. The modes have Bose–Einstein statistics, and the structure is frozen at every temperature. Anharmonicity, the long free paths of sound waves, any electrons' heat and a film's interfaces are left out.", "known_error": "It usually reads low, and it failed its check on films. For about 55 bulk oxide glasses at room temperature, it gave a median 0.8 of the measured value, and 0.65 to 1.1 for eight in ten. About a quarter of those were measured as diffusivities, which we multiplied by our own heat capacities. For 19 oxide and nitride films the median was 0.8 too, but that range was 0.5 to 1.6, and it predicted the changes between one laboratory's films no better than assuming none. In–Zn and In–Ga–Zn oxides read 0.45 to 0.75, and no oxide of Hf or Zr could be checked. Other temperatures are nearly unchecked, and the cold values can be much lower still, as Si₃N₄'s was at 100 K.", "at_300_k_w_per_m_k": 0.899, "along_x_y_and_z_at_300_k_w_per_m_k": [0.803, 1.0, 0.892], "by_temperature_w_per_m_k": {"100 K": 0.38, "150 K": 0.567, "200 K": 0.711, "250 K": 0.819, "300 K": 0.899, "400 K": 1.0, "500 K": 1.06, "600 K": 1.1}}, "dielectric_response": {"method": "Perturbation theory in r²SCAN+rVV10 by our DFT code, on a shifted 2×2×2 mesh, with the ions' part from the harmonic modes at Γ. One soft mode can dominate that part in a cell.", "known_error": "These weren't themselves checked against measurements. In 356 oxide cells both constants were a median 2% above those of a method in VASP, whose static constant erred by about 25% against measured oxides. That one was 1.6 to 1.8 times too high for five of nine films with much La or Zr, and only 0.4 to 0.6 of the four highest measured constants, those of Nb₂O₅, SrTa₂O₆, LaLuO₃ and a bismuth borate.", "electronic_dielectric_constant": 3.29, "static_dielectric_constant": 12.9, "mean_born_charges_e": {"Al": 2.77, "Hf": 4.62, "La": 3.99, "O": -2.07}}, "run_times": ["r²SCAN+rVV10 relaxation, perturbation theory with a field and Allen–Feldman sums in our DFT code (101 atoms): 481 s on 16 vCPUs (AMD EPYC)."]}